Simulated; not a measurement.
{"formula": "Ag2SnSiTe4", "space_group": "Fmm2", "property": "spontaneous polarisation and its reversal", "method": {"name": "r²SCAN+rVV10, with a search for a non-polar structure from which the Berry phase could be followed, at 0 K", "program": "The DFT code, with our own scripts for that search", "known_error": "The error of these figures isn't known, since our tests against measurement counted no such run."}, "notes": ["References were sought only in the crystal's primitive cell. An antipolar order that needs a larger cell wasn't tried, and could lie far lower, even below the crystal.", "The search can miss a real ferroelectric, as in our tests it did NaNO₂, which reverses by turning its groups.", "The values leave out spin–orbit coupling.", "The remaining notes are on the crystal's structure and ground state.", "r²SCAN+rVV10 puts Cu's and Ag's filled d levels too high, so such a compound's gap is typically 0.6 to 1.1 eV too narrow, and can close."], "caution": "Some of these results are doubtful; see the notes after them.", "values": {"spontaneous_polarisation_μC_per_cm2": null, "switching_barrier_upper_bound_meV_per_atom": null, "polar_well_depth_upper_bound_meV_per_atom": null, "ideal_switching_field_upper_bound_MV_per_cm": null}, "structure": {"cell": {"a": 8.393, "b": 10.128, "c": 11.712}, "sites": [["Ag", "8b", 0.25, 0.25, 0], ["Sn", "4a", 0, 0, 0.2207], ["Si", "4a", 0, 0, 0.7647], ["Te", "8c", 0, 0.2112, 0.6557], ["Te", "8d", 0.2421, 0, 0.8972]], "relaxed_in": "r²SCAN+rVV10", "starting_structure": "a calculated one from the Alexandria database"}, "ground_state": {"method": "r²SCAN+rVV10", "program": "dft", "energy_above_hull_meV_per_atom": 71, "magnetic_order": "none"}, "notes_on_the_results": {"notes": ["This run failed a check, so its figures are only in these notes, as calculated, and aren't given as values. The non-polar structure that was found is so distant that, without a firm path to it, it says little of the polar well.", "No polarisation or barrier is given. The reference is a non-polar structure halfway to the reversed crystal, but it has no gap, or one under 0.15 eV, in r²SCAN+rVV10 (whose gaps are usually too narrow). Each atom is taken straight to a nearby place of its kind in the reversed copy, so routes on which a group turns far, and most on which layers slide, aren't tried.", "Relaxed with its symmetry held, the reference has space group I-42m, and came out 36.3 meV per atom above the crystal.", "With its own axes and origin, it has a = 6.754 Å and c = 11.406 Å, with Ag at 4d (0, 0.5, 0.25), Sn at 2a (0, 0, 0), Si at 2b (0, 0, 0.5) and Te at 8i (0.2136, 0.2136, 0.3699).", "The search found only far references, which take a large shear, or a shift of over 1.2 Å for some atom or 0.56 Å as a root mean square. A real crystal may well not switch by so long a route."]}, "run_times": {"this_property": ["r²SCAN+rVV10 relaxation (8 atoms, 75 k-points, 7 steps): 46 s on 4 vCPUs (Intel Xeon).", "r²SCAN+rVV10 single point, 2 runs (8 atoms): 11 s (144 k-points) and 49 s (432 k-points) on 4 vCPUs.", "r²SCAN+rVV10 single point with band energies, 2 runs (8 atoms, 200 k-points): 20 s (bands at 92 k-points) and 45 s (bands at 309 k-points) on 16 vCPUs (Intel Xeon).", "r²SCAN+rVV10 single point with band energies, 2 runs (8 atoms, 200 k-points): 36 s (bands at 11 k-points) and 43 s (bands at 29 k-points) on 4 vCPUs (Intel Xeon).", "Together these used 30 vCPU-minutes."]}}